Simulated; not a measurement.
{"formula": "BaGe2P2", "space_group": "P4_2mc", "property": "band gap", "method": {"name": "HSE06, without phonons or spin–orbit coupling, but for the values that name the coupling", "program": "dft", "known_error": "In our tests on 150 semiconductors to which it gave 1 to 4 eV, HSE06 missed the measured gap by 0.3 eV on average, and was up to about 1 eV too narrow in ionic ones."}, "notes": ["HSE06's band edges were sought on its k-mesh, at points where the ground state's bands lie at or near their edges, and where its own levels pointed to a narrower gap. So a place that symmetry doesn't fix is usually taken from those bands, and is only rough.", "Coordinates of k are in the reciprocal axes of the conventional cell."], "values": {"band_gap_eV": 1.25, "gap_type": "indirect", "valence_top_at": "Γ", "conduction_bottom_at": "near k = (0.3, 0, 0)", "least_direct_gap_eV": 1.35, "least_direct_gap_at": "Γ", "band_gap_with_spin_orbit_eV": 1.25}, "structure": {"cell": {"a": 7.66, "c": 8.538}, "sites": [["Ba", "2a", 0, 0, 0], ["Ba", "2c", 0, 0.5, 0.0291], ["Ge", "4e", 0.1666, 0.5, 0.6174], ["Ge", "4e", 0.3321, 0.5, 0.369], ["P", "8f", 0.2348, 0.2503, 0.7589]], "relaxed_in": "r²SCAN", "starting_structure": "a measured one from the Crystallography Open Database"}, "ground_state": {"method": "r²SCAN", "program": "dft", "energy_above_hull_meV_per_atom": 0, "band_gap_eV": 0.87, "magnetic_order": "none"}, "notes_on_the_results": {"notes": ["At their nearest, the two edges' k-points lie 0.25 Å⁻¹ apart.", "Spin–orbit coupling doesn't change the gap in r²SCAN on this structure, and so is taken not to change HSE06's."]}, "run_times": {"this_property": ["HSE06 single point with band energies (20 atoms, 32 k-points, bands at 2 k-points): 66 s on 32 vCPUs (AMD EPYC).", "r²SCAN+SOC single point with band energies (20 atoms, 36 k-points, with a search for the band edges): 21 min on 16 vCPUs (Intel Xeon).", "Together these used 6.3 vCPU-hours.", "Of these, the runs added for a study of the band edges with spin–orbit coupling used 5.7 vCPU-hours."]}}